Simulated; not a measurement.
{"material": "MoPt₂Si₃ on CdS(0001)", "family": "metallic compounds on III–V and II–VI semiconductors", "design": {"semiconductor": "CdS", "face": "(0001)", "contact": "MoPt2Si3"}, "name": "MoPt₂Si₃ on CdS(0001)", "semiconductor": "CdS", "semiconductor_face": "(0001)", "contact": "MoPt2Si3", "contact_structure": "relaxed from COD 1563776", "contact_space_group": "Pmc2_1", "spin": "none, so any magnetic order is left out", "terminating_element": null, "segregated_element": null, "method": "Periodic cells of alternating semiconductor and contact, each with two interfaces and its own orientation of the contact, which takes the strain. The learned potential PET-MAD chose each cell's endings and arrangement. Our DFT code then relaxed all but the semiconductor's middle in r²SCAN (PAW, 480 eV). A barrier joins r²SCAN's Fermi level to the bulk's HSE06 band edges through the electrostatic potential in that middle, with spin–orbit coupling in the valence edge. It is the named face's, and the interface energy is the mean of that face's and the opposite one's. The interface energy is against the bulk semiconductor and the strained contact, whose strain energy is the learned potential's, at the chemical potentials given, which are in the middle of any range that is left free, and against the pure element for any added atoms. That with no reservoir has each cell at the potentials that favour it least, of those that the two crystals allow. A relaxation has settled once its forces are under 0.12 eV/Å and the next step promises under 0.03 eV, or once they are under 0.35 eV/Å and two steps have gained under 0.03 eV.", "check_against_measurements": {"summary": "This method failed its comparison with measurements on such contacts. Against 47 published barriers of cleanly laid contacts on III–V crystals, nearly all pure metals and two on an antimony-covered face, it was 0.30 eV off (root mean square), and 0.19 eV too low on average. The difference between two contacts on one crystal was 0.22 eV off, which is worse than the 0.17 eV of predicting none, though the difference between two semiconductors under one metal did beat that. These compounds, the ordered alloys and interface energies are unchecked. So these values are this method's, and aren't known to be a real contact's.", "properties": {}}, "notes": ["on this polar face the barrier is rough, as the potential's slope in the semiconductor's middle is followed in a straight line to the face", "every interface is clean and at 0 K; the search lets the outer 3 to 4 Å of each crystal mix, which for a reactive metal can take up most or all of the contact, as that may be only 11 Å thick", "the search is short and can miss the lowest arrangement, and the barriers have no image lowering or band bending", "the k-mesh is shifted to leave out the zone's centre, so states at a band's very edge aren't sampled; a negative barrier means that the Fermi level lies in the band, and its size is rough", "VASP supplied the band edges' small steps from the k-mesh to the true extrema, and the spin–orbit shift", "the search could add or remove outer atoms, so the element that meets the contact needn't be the one that usually ends this face", "the comparison with measurements above has no II–VI crystal; in a separate one, electron barriers on ZnS, ZnTe and CdTe were nearly 0.4 eV too low"], "caution": "Some of these results are doubtful; see the notes after them.", "electron_barrier_eV": 0.29, "hole_barrier_eV": 1.88, "hse06_band_gap_eV": 2.16, "interface_energy_J_per_m2": 0.92, "interface_energy_with_no_reservoir_J_per_m2": 2.21, "values_are": "means over the cells", "cells_without_a_result": 0, "barrier_standard_error_eV": 0.57, "barrier_standard_error_is": "from these cells' scatter", "chemical_potentials_against_the_elements_eV": {"Cd": -0.81, "S": -0.81, "Mo": -1.29, "Pt": -0.65, "Si": -0.43}, "cells": [{"contact_face": "(010)", "contact_strains_percent": [3.6, -5.2], "area_angstrom2": 75.3, "formula": "Cd35Mo8Pt30S40Si36", "electron_barrier_eV": 0.85, "hole_barrier_eV": 1.31, "interface_energy_J_per_m2": 0.62, "rough_electron_barrier_at_the_opposite_face_eV": 0.23, "depth_of_the_deepest_atom_whose_bonding_differs_from_the_bulks_angstrom": 3.6, "k_mesh": [4, 4, 1], "largest_force_eV_per_angstrom": 0.063, "relaxation_settled": true, "thickest_mixed_layer_angstrom": 0.5, "contact_atoms": 74, "contact_atoms_over_3.6_angstrom_from_the_semiconductors": 58, "structure_from_the_learned_potential": {"lattice_angstrom": [[0.0, 7.223, 0.0], [-10.426, -3.612, 0.0], [-2.913, 2.197, 40.573]], "species": ["Pt", "Pt", "Pt", "Pt", "Pt", "Pt", "Pt", "Pt", "Si", "Si", "Si", "Si", "Si", "Si", "Si", "Si", "Pt", "Pt", "Pt", "Pt", "Pt", "S", "S", "S", "S", "S", "Cd", "Cd", "Cd", "Cd", "Cd", "S", "S", "S", "S", "S", "Cd", "Cd", "Cd", "Cd", "Cd", "S", "S", "S", "S", "S", "Cd", "Cd", "Cd", "Cd", "Cd", "S", "S", "S", "S", "S", "Cd", "Cd", "Cd", "Cd", "Cd", "S", "S", "S", "S", "S", "Cd", "Cd", "Cd", "Cd", "Cd", "S", "S", "S", "S", "S", "Cd", "Cd", "Cd", "Cd", "Cd", "S", "S", "S", "S", "S", "Cd", "Cd", "Cd", "Cd", "Cd", "S", "S", "S", "Pt", "S", "S", "Si", "Si", "Si", "Si", "Pt", "Pt", "Pt", "Pt", "Pt", "Pt", "Pt", "Pt", "Si", "Si", "Si", "Si", "Si", "Si", "Si", "Si", "Pt", "Pt", "Pt", "Pt", "Mo", "Mo", "Mo", "Mo", "Si", "Si", "Si", "Si", "Si", "Si", "Si", "Si", "Mo", "Mo", "Mo", "Mo", "Pt", "Pt", "Pt", "Pt", "Si", "Si", "Si", "Si", "Si", "Si", "Si", "Si"], "cartesian_positions_angstrom": [[-4.18, 0.613, -17.862], [-4.18, 4.296, -17.86], [-9.397, 0.635, -17.797], [-9.399, -2.952, -17.797], [-6.776, 0.634, -17.221], [-6.777, 4.256, -17.218], [-1.57, 4.277, -17.21], [-1.572, 0.613, -17.206], [-5.184, 2.452, -16.472], [-0.102, 2.45, -16.422], [-10.336, 2.451, -16.36], [-4.958, -1.155, -16.259], [-3.269, 4.332, -15.504], [-3.271, 0.557, -15.5], [-8.413, 0.532, -15.451], [-8.41, -2.87, -15.444], [-6.774, -1.167, -14.842], [-1.782, 6.055, -14.787], [-4.096, 2.449, -14.4], [-9.142, 2.442, -14.319], [-9.622, -1.166, -14.31], [-6.303, -1.19, -12.48], [-2.072, 6.043, -12.432], [-8.383, 2.392, -12.07], [-0.0, 2.408, -12.096], [-4.178, 2.43, -12.07], [-4.204, -0.077, -11.532], [-6.31, 3.708, -11.457], [-2.068, 3.71, -11.428], [-0.078, 7.209, -11.335], [-8.268, -0.037, -11.328], [-4.182, -0.013, -8.969], [-6.257, 3.623, -8.905], [-2.1, 3.626, -8.886], [-0.034, 7.222, -8.818], [-8.321, -0.006, -8.813], [-4.183, 2.388, -8.064], [-8.339, 2.427, -8.044], [-0.017, 2.426, -8.04], [-2.133, 6.02, -8.026], [-6.225, -1.214, -8.026], [-10.426, -1.204, -5.5], [-6.256, -1.204, -5.5], [-8.341, 2.408, -5.5], [-2.085, 6.019, -5.5], [-4.17, 2.408, -5.5], [-8.341, 0.0, -4.666], [-4.17, 0.0, -4.666], [-6.256, 3.612, -4.666], [0.0, 0.0, -4.666], [-2.085, 3.612, -4.666], [-8.341, 0.0, -2.112], [-4.17, 0.0, -2.112], [-6.256, 3.612, -2.112], [0.0, 0.0, -2.112], [-2.085, 3.612, -2.112], [-10.426, -1.204, -1.277], [-6.256, -1.204, -1.277], [-8.341, 2.408, -1.277], [-2.085, 6.019, -1.277], [-4.17, 2.408, -1.277], [-10.426, -1.204, 1.277], [-6.256, -1.204, 1.277], [-8.341, 2.408, 1.277], [-2.085, 6.019, 1.277], [-4.17, 2.408, 1.277], [-8.341, 0.0, 2.112], [-4.17, 0.0, 2.112], [-6.256, 3.612, 2.112], [0.0, 0.0, 2.112], [-2.085, 3.612, 2.112], [-8.341, 0.0, 4.666], [-4.17, 0.0, 4.666], [-6.256, 3.612, 4.666], [0.0, 0.0, 4.666], [-2.085, 3.612, 4.666], [-10.426, -1.204, 5.5], [-6.256, -1.204, 5.5], [-8.341, 2.408, 5.5], [-2.085, 6.019, 5.5], [-4.17, 2.408, 5.5], [-0.061, 2.277, 7.981], [-8.205, 2.226, 8.04], [-6.371, -1.101, 8.059], [-2.021, 6.085, 8.053], [-4.079, 2.483, 8.098], [-6.237, 3.681, 8.56], [-4.198, 0.019, 8.701], [-1.945, 3.678, 8.936], [-10.202, 3.529, 8.992], [-8.545, -0.172, 9.208], [-0.038, 4.774, 10.626], [-8.642, -2.488, 10.849], [-4.344, 4.968, 10.9], [-3.222, -0.22, 11.304], [-1.642, 1.51, 11.481], [-6.755, 1.053, 11.685], [-10.052, -2.512, 12.418], [-4.812, 0.916, 12.52], [-0.19, 4.677, 12.716], [-5.259, 4.652, 12.812], [-7.088, 2.955, 13.496], [-7.091, -0.829, 13.537], [-1.893, 2.91, 13.57], [-1.888, 6.28, 13.635], [-9.712, 2.906, 13.972], [-4.488, 2.721, 14.022], [-9.708, -0.752, 13.997], [-4.493, -0.762, 14.175], [-8.034, 1.068, 14.775], [-7.953, -2.565, 14.872], [-2.735, 1.013, 14.903], [-2.777, 4.579, 14.953], [-6.217, 2.83, 15.774], [-0.98, 2.856, 15.81], [-6.232, -0.763, 15.82], [-0.962, 6.451, 15.834], [-9.763, -2.563, 16.419], [-4.553, 1.037, 16.47], [-9.769, 1.044, 16.399], [-4.568, 4.601, 16.459], [-7.152, 4.65, 17.43], [-1.924, 1.038, 17.438], [-7.154, 1.047, 17.404], [-1.93, 4.65, 17.453], [-8.9, 2.849, 17.768], [-3.679, -0.782, 17.785], [-8.896, -0.763, 17.772], [-3.666, 2.836, 17.81], [-6.284, 2.846, 18.995], [-1.073, 6.458, 19.022], [-6.287, -0.776, 18.999], [-1.07, 2.838, 19.019], [-4.533, 4.648, 19.39], [-9.742, -2.572, 19.379], [-4.527, 1.034, 19.362], [-9.754, 1.041, 19.347], [-7.146, 4.643, 20.37], [-1.929, 1.033, 20.379], [-7.163, 1.033, 20.316], [-1.943, 4.644, 20.368], [-8.816, 2.834, 20.973], [-3.59, -0.764, 20.986], [-8.815, -0.761, 20.974], [-3.591, 2.832, 20.988], [-5.36, 4.643, 21.939], [-0.131, 1.033, 21.934], [-5.368, 1.032, 21.843], [-0.146, 4.643, 21.886]]}, "structure_relaxed_in_r2scan": {"lattice_angstrom": [[0.0, 7.223, 0.0], [-10.426, -3.612, 0.0], [-2.982, 2.193, 40.535]], "species": ["Pt", "Pt", "Pt", "Pt", "Pt", "Pt", "Pt", "Pt", "Si", "Si", "Si", "Si", "Si", "Si", "Si", "Si", "Pt", "Pt", "Pt", "Pt", "Pt", "S", "S", "S", "S", "S", "Cd", "Cd", "Cd", "Cd", "Cd", "S", "S", "S", "S", "S", "Cd", "Cd", "Cd", "Cd", "Cd", "S", "S", "S", "S", "S", "Cd", "Cd", "Cd", "Cd", "Cd", "S", "S", "S", "S", "S", "Cd", "Cd", "Cd", "Cd", "Cd", "S", "S", "S", "S", "S", "Cd", "Cd", "Cd", "Cd", "Cd", "S", "S", "S", "S", "S", "Cd", "Cd", "Cd", "Cd", "Cd", "S", "S", "S", "S", "S", "Cd", "Cd", "Cd", "Cd", "Cd", "S", "S", "S", "Pt", "S", "S", "Si", "Si", "Si", "Si", "Pt", "Pt", "Pt", "Pt", "Pt", "Pt", "Pt", "Pt", "Si", "Si", "Si", "Si", "Si", "Si", "Si", "Si", "Pt", "Pt", "Pt", "Pt", "Mo", "Mo", "Mo", "Mo", "Si", "Si", "Si", "Si", "Si", "Si", "Si", "Si", "Mo", "Mo", "Mo", "Mo", "Pt", "Pt", "Pt", "Pt", "Si", "Si", "Si", "Si", "Si", "Si", "Si", "Si"], "cartesian_positions_angstrom": [[-4.151, 0.598, -17.896], [-4.15, 4.302, -17.89], [-9.37, 0.643, -17.827], [-9.374, -2.968, -17.827], [-6.749, 0.642, -17.209], [-6.753, 4.245, -17.209], [-1.546, 4.262, -17.183], [-1.55, 0.632, -17.18], [-5.129, 2.448, -16.546], [-0.033, 2.448, -16.497], [-10.286, 2.449, -16.404], [-4.936, -1.157, -16.31], [-3.246, 4.31, -15.492], [-3.244, 0.573, -15.49], [-8.381, 0.531, -15.464], [-8.381, -2.872, -15.455], [-6.74, -1.17, -14.874], [-1.752, 6.046, -14.842], [-4.156, 2.444, -14.436], [-9.154, 2.439, -14.352], [-9.649, -1.164, -14.349], [-6.34, -1.175, -12.477], [-2.097, 6.055, -12.456], [-8.399, 2.404, -12.081], [-0.038, 2.415, -12.108], [-4.19, 2.442, -12.078], [-4.227, -0.063, -11.551], [-6.32, 3.717, -11.463], [-2.095, 3.734, -11.422], [-0.102, 7.207, -11.35], [-8.311, -0.031, -11.331], [-4.191, -0.02, -8.974], [-6.267, 3.62, -8.902], [-2.106, 3.624, -8.876], [-0.045, 7.218, -8.824], [-8.331, -0.009, -8.811], [-4.191, 2.382, -8.067], [-8.348, 2.426, -8.045], [-0.024, 2.421, -8.04], [-2.142, 6.02, -8.026], [-6.232, -1.218, -8.028], [-10.426, -1.204, -5.5], [-6.256, -1.204, -5.5], [-8.341, 2.408, -5.5], [-2.085, 6.019, -5.5], [-4.17, 2.408, -5.5], [-8.341, 0.0, -4.666], [-4.17, 0.0, -4.666], [-6.256, 3.612, -4.666], [0.0, 0.0, -4.666], [-2.085, 3.612, -4.666], [-8.341, 0.0, -2.112], [-4.17, 0.0, -2.112], [-6.256, 3.612, -2.112], [0.0, 0.0, -2.112], [-2.085, 3.612, -2.112], [-10.426, -1.204, -1.277], [-6.256, -1.204, -1.277], [-8.341, 2.408, -1.277], [-2.085, 6.019, -1.277], [-4.17, 2.408, -1.277], [-10.426, -1.204, 1.277], [-6.256, -1.204, 1.277], [-8.341, 2.408, 1.277], [-2.085, 6.019, 1.277], [-4.17, 2.408, 1.277], [-8.341, 0.0, 2.112], [-4.17, 0.0, 2.112], [-6.256, 3.612, 2.112], [0.0, 0.0, 2.112], [-2.085, 3.612, 2.112], [-8.341, 0.0, 4.666], [-4.17, 0.0, 4.666], [-6.256, 3.612, 4.666], [0.0, 0.0, 4.666], [-2.085, 3.612, 4.666], [-10.426, -1.204, 5.5], [-6.256, -1.204, 5.5], [-8.341, 2.408, 5.5], [-2.085, 6.019, 5.5], [-4.17, 2.408, 5.5], [0.022, 2.26, 8.014], [-8.143, 2.258, 8.048], [-6.317, -1.092, 8.052], [-1.97, 6.026, 8.032], [-4.03, 2.478, 8.095], [-6.168, 3.702, 8.647], [-4.119, 0.015, 8.645], [-1.889, 3.633, 9.037], [-10.173, 3.496, 8.997], [-8.468, -0.144, 9.231], [0.021, 4.772, 10.641], [-8.533, -2.538, 10.95], [-4.339, 4.984, 10.853], [-3.146, -0.221, 11.249], [-1.625, 1.536, 11.446], [-6.726, 1.035, 11.717], [-10.038, -2.507, 12.451], [-4.742, 0.855, 12.511], [-0.245, 4.672, 12.735], [-5.114, 4.613, 12.823], [-7.101, 3.012, 13.454], [-7.111, -0.744, 13.55], [-1.914, 2.928, 13.569], [-1.918, 6.254, 13.65], [-9.731, 2.913, 13.995], [-4.508, 2.666, 14.018], [-9.73, -0.746, 14.026], [-4.519, -0.779, 14.194], [-8.101, 1.108, 14.76], [-7.992, -2.527, 14.871], [-2.733, 1.008, 14.877], [-2.822, 4.568, 14.953], [-6.238, 2.833, 15.765], [-1.006, 2.842, 15.82], [-6.246, -0.78, 15.834], [-0.981, 6.457, 15.84], [-9.812, -2.564, 16.42], [-4.593, 1.029, 16.428], [-9.816, 1.044, 16.404], [-4.612, 4.596, 16.456], [-7.206, 4.642, 17.412], [-1.972, 1.029, 17.443], [-7.203, 1.046, 17.384], [-1.981, 4.635, 17.454], [-8.95, 2.846, 17.746], [-3.724, -0.785, 17.758], [-8.94, -0.765, 17.752], [-3.711, 2.82, 17.786], [-6.328, 2.84, 18.965], [-1.127, 6.449, 19.002], [-6.337, -0.783, 18.968], [-1.122, 2.833, 19.005], [-4.591, 4.637, 19.36], [-9.802, -2.578, 19.343], [-4.589, 1.022, 19.326], [-9.812, 1.036, 19.321], [-7.196, 4.641, 20.352], [-1.986, 1.029, 20.365], [-7.208, 1.031, 20.299], [-1.989, 4.64, 20.366], [-8.832, 2.831, 20.911], [-3.612, -0.771, 20.934], [-8.832, -0.767, 20.915], [-3.61, 2.827, 20.935], [-5.404, 4.64, 21.904], [-0.169, 1.028, 21.891], [-5.388, 1.027, 21.819], [-0.172, 4.64, 21.868]]}}, {"contact_face": "(011)", "contact_strains_percent": [3.6, -2.8], "area_angstrom2": 75.3, "formula": "Cd36Mo8Pt23S38Si32", "electron_barrier_eV": -0.28, "hole_barrier_eV": 2.44, "interface_energy_J_per_m2": 1.22, "rough_electron_barrier_at_the_opposite_face_eV": -0.01, "depth_of_the_deepest_atom_whose_bonding_differs_from_the_bulks_angstrom": 6.8, "k_mesh": [4, 4, 1], "largest_force_eV_per_angstrom": 0.049, "relaxation_settled": true, "thickest_mixed_layer_angstrom": 0.7, "contact_atoms": 63, "contact_atoms_over_3.6_angstrom_from_the_semiconductors": 43, "structure_from_the_learned_potential": {"lattice_angstrom": [[0.0, 7.223, 0.0], [-10.426, -3.612, 0.0], [5.154, -1.746, 38.136]], "species": ["Si", "Si", "Pt", "Pt", "Pt", "Pt", "Si", "Pt", "Pt", "Si", "Si", "Pt", "Si", "Si", "Cd", "S", "S", "S", "S", "S", "Cd", "Cd", "Cd", "Cd", "Cd", "S", "S", "S", "S", "S", "Cd", "Cd", "Cd", "Cd", "Cd", "S", "S", "S", "S", "S", "Cd", "Cd", "Cd", "Cd", "Cd", "S", "S", "S", "S", "S", "Cd", "Cd", "Cd", "Cd", "Cd", "S", "S", "S", "S", "S", "Cd", "Cd", "Cd", "Cd", "Cd", "S", "S", "S", "S", "S", "Cd", "Cd", "Cd", "Cd", "Cd", "S", "S", "S", "S", "Cd", "Cd", "S", "Cd", "Cd", "Cd", "Si", "S", "S", "S", "Pt", "Pt", "Si", "Si", "Pt", "Pt", "Si", "Si", "Pt", "Pt", "Pt", "Pt", "Si", "Si", "Si", "Si", "Mo", "Mo", "Si", "Si", "Mo", "Mo", "Si", "Si", "Si", "Si", "Pt", "Pt", "Pt", "Pt", "Si", "Si", "Pt", "Pt", "Pt", "Pt", "Si", "Si", "Si", "Si", "Mo", "Mo", "Si", "Si", "Mo", "Mo", "Si", "Si"], "cartesian_positions_angstrom": [[-3.731, 0.548, -16.657], [-3.722, 4.161, -16.653], [-2.137, 2.343, -16.94], [-2.152, 5.973, -16.821], [-5.975, 0.676, -15.835], [-5.972, 4.03, -15.83], [-9.238, 2.348, -15.795], [-10.538, -2.897, -15.704], [-10.532, 0.366, -15.725], [-8.777, -1.265, -15.558], [-7.252, 2.359, -14.634], [-3.538, 2.414, -14.691], [-6.614, -1.252, -14.541], [-1.205, 2.35, -14.351], [-1.486, 5.889, -14.243], [-4.154, 2.433, -12.405], [-6.35, -1.196, -12.308], [-8.137, 2.409, -12.434], [-0.244, 2.385, -12.222], [-2.097, 5.999, -11.874], [-6.156, 3.617, -11.397], [-4.236, 0.092, -11.482], [-8.5, 0.022, -11.554], [-2.261, 3.56, -11.152], [-10.306, 3.591, -11.444], [-6.253, 3.626, -8.89], [-4.209, 0.008, -8.924], [-8.354, -0.0, -8.996], [-2.095, 3.608, -8.679], [-10.366, -3.621, -8.897], [-8.32, 2.371, -8.032], [-6.281, -1.183, -8.039], [-2.086, 6.085, -8.056], [-10.38, -1.222, -8.033], [-4.213, 2.378, -8.01], [-10.426, -1.204, -5.5], [-6.256, -1.204, -5.5], [-8.341, 2.408, -5.5], [-2.085, 6.019, -5.5], [-4.17, 2.408, -5.5], [-8.341, 0.0, -4.666], [-4.17, 0.0, -4.666], [-6.256, 3.612, -4.666], [0.0, 0.0, -4.666], [-2.085, 3.612, -4.666], [-8.341, 0.0, -2.112], [-4.17, 0.0, -2.112], [-6.256, 3.612, -2.112], [0.0, 0.0, -2.112], [-2.085, 3.612, -2.112], [-10.426, -1.204, -1.277], [-6.256, -1.204, -1.277], [-8.341, 2.408, -1.277], [-2.085, 6.019, -1.277], [-4.17, 2.408, -1.277], [-10.426, -1.204, 1.277], [-6.256, -1.204, 1.277], [-8.341, 2.408, 1.277], [-2.085, 6.019, 1.277], [-4.17, 2.408, 1.277], [-8.341, 0.0, 2.112], [-4.17, 0.0, 2.112], [-6.256, 3.612, 2.112], [0.0, 0.0, 2.112], [-2.085, 3.612, 2.112], [-8.341, 0.0, 4.666], [-4.17, 0.0, 4.666], [-6.256, 3.612, 4.666], [0.0, 0.0, 4.666], [-2.085, 3.612, 4.666], [-10.426, -1.204, 5.5], [-6.256, -1.204, 5.5], [-8.341, 2.408, 5.5], [-2.085, 6.019, 5.5], [-4.17, 2.408, 5.5], [-2.153, 6.174, 7.936], [-8.235, 2.31, 8.031], [-5.983, -1.124, 8.089], [-4.285, 2.416, 8.113], [-10.344, 3.39, 8.686], [-6.34, 3.751, 8.901], [-10.272, -1.232, 8.81], [-7.965, -0.003, 9.118], [-2.744, 4.071, 9.151], [-3.888, 0.226, 9.412], [-0.773, 2.392, 10.809], [-0.605, 6.056, 10.959], [-7.038, 0.58, 11.461], [-6.934, 4.184, 11.483], [-2.094, 0.63, 11.731], [-2.07, 4.191, 11.739], [-3.718, 6.021, 11.794], [-3.596, 2.413, 12.061], [-5.824, 2.417, 12.761], [-5.869, -1.216, 12.77], [-8.66, 4.239, 12.948], [-8.659, 0.581, 12.963], [-10.306, -1.194, 12.956], [-10.243, 2.414, 13.123], [-3.83, 0.579, 13.889], [-3.807, 4.265, 13.904], [-1.318, 0.612, 14.176], [-1.304, 4.215, 14.194], [-6.163, 0.6, 14.562], [-6.158, 4.223, 14.573], [-8.004, -1.205, 14.712], [-7.978, 2.415, 14.726], [-2.98, 6.036, 15.363], [-3.006, 2.414, 15.355], [-0.473, 6.028, 15.902], [-0.491, 2.413, 15.887], [-9.138, -3.001, 16.052], [-9.144, 0.605, 16.043], [-6.277, -1.2, 16.599], [-6.272, 2.402, 16.602], [-4.634, 4.214, 16.551], [-4.628, 0.602, 16.548], [-8.506, -1.193, 17.536], [-8.503, 2.41, 17.542], [-1.066, 4.217, 17.678], [-1.056, 0.61, 17.681], [-2.678, 6.028, 17.757], [-2.682, 2.411, 17.756], [-6.478, 4.221, 18.619], [-6.494, 0.61, 18.623], [-4.021, 4.214, 18.953], [-4.032, 0.606, 18.948], [-8.887, 4.218, 19.328], [-8.851, 0.608, 19.376], [-0.281, 2.436, 19.362], [-0.28, 6.005, 19.361], [-5.715, -1.19, 20.063], [-5.719, 2.405, 20.076], [-3.209, 6.017, 20.559], [-3.21, 2.418, 20.566], [-1.478, 0.608, 20.617], [-1.386, 4.22, 20.849]]}, "structure_relaxed_in_r2scan": {"lattice_angstrom": [[0.0, 7.223, 0.0], [-10.426, -3.612, 0.0], [5.111, -1.75, 38.115]], "species": ["Si", "Si", "Pt", "Pt", "Pt", "Pt", "Si", "Pt", "Pt", "Si", "Si", "Pt", "Si", "Si", "Cd", "S", "S", "S", "S", "S", "Cd", "Cd", "Cd", "Cd", "Cd", "S", "S", "S", "S", "S", "Cd", "Cd", "Cd", "Cd", "Cd", "S", "S", "S", "S", "S", "Cd", "Cd", "Cd", "Cd", "Cd", "S", "S", "S", "S", "S", "Cd", "Cd", "Cd", "Cd", "Cd", "S", "S", "S", "S", "S", "Cd", "Cd", "Cd", "Cd", "Cd", "S", "S", "S", "S", "S", "Cd", "Cd", "Cd", "Cd", "Cd", "S", "S", "S", "S", "Cd", "Cd", "S", "Cd", "Cd", "Cd", "Si", "S", "S", "S", "Pt", "Pt", "Si", "Si", "Pt", "Pt", "Si", "Si", "Pt", "Pt", "Pt", "Pt", "Si", "Si", "Si", "Si", "Mo", "Mo", "Si", "Si", "Mo", "Mo", "Si", "Si", "Si", "Si", "Pt", "Pt", "Pt", "Pt", "Si", "Si", "Pt", "Pt", "Pt", "Pt", "Si", "Si", "Si", "Si", "Mo", "Mo", "Si", "Si", "Mo", "Mo", "Si", "Si"], "cartesian_positions_angstrom": [[-3.702, 0.538, -16.646], [-3.691, 4.161, -16.648], [-2.11, 2.333, -16.883], [-2.157, 5.968, -16.841], [-5.955, 0.651, -15.796], [-5.957, 4.05, -15.808], [-9.186, 2.338, -15.787], [-10.528, -2.972, -15.671], [-10.514, 0.41, -15.714], [-8.85, -1.29, -15.56], [-7.174, 2.358, -14.653], [-3.55, 2.413, -14.652], [-6.604, -1.263, -14.573], [-1.214, 2.347, -14.414], [-1.548, 5.881, -14.264], [-4.144, 2.452, -12.364], [-6.356, -1.2, -12.304], [-8.112, 2.404, -12.429], [-0.265, 2.388, -12.241], [-2.112, 5.994, -11.878], [-6.159, 3.632, -11.396], [-4.249, 0.09, -11.513], [-8.512, 0.017, -11.609], [-2.232, 3.562, -11.149], [-10.301, 3.586, -11.527], [-6.257, 3.626, -8.869], [-4.212, 0.01, -8.918], [-8.363, 0.0, -9.008], [-2.092, 3.607, -8.662], [-10.373, -3.619, -8.93], [-8.336, 2.37, -8.058], [-6.292, -1.175, -8.061], [-2.083, 6.092, -8.08], [-10.374, -1.232, -8.052], [-4.214, 2.378, -8.026], [-10.426, -1.204, -5.5], [-6.256, -1.204, -5.5], [-8.341, 2.408, -5.5], [-2.085, 6.019, -5.5], [-4.17, 2.408, -5.5], [-8.341, 0.0, -4.666], [-4.17, 0.0, -4.666], [-6.256, 3.612, -4.666], [0.0, 0.0, -4.666], [-2.085, 3.612, -4.666], [-8.341, 0.0, -2.112], [-4.17, 0.0, -2.112], [-6.256, 3.612, -2.112], [0.0, 0.0, -2.112], [-2.085, 3.612, -2.112], [-10.426, -1.204, -1.277], [-6.256, -1.204, -1.277], [-8.341, 2.408, -1.277], [-2.085, 6.019, -1.277], [-4.17, 2.408, -1.277], [-10.426, -1.204, 1.277], [-6.256, -1.204, 1.277], [-8.341, 2.408, 1.277], [-2.085, 6.019, 1.277], [-4.17, 2.408, 1.277], [-8.341, 0.0, 2.112], [-4.17, 0.0, 2.112], [-6.256, 3.612, 2.112], [0.0, 0.0, 2.112], [-2.085, 3.612, 2.112], [-8.341, 0.0, 4.666], [-4.17, 0.0, 4.666], [-6.256, 3.612, 4.666], [0.0, 0.0, 4.666], [-2.085, 3.612, 4.666], [-10.426, -1.204, 5.5], [-6.256, -1.204, 5.5], [-8.341, 2.408, 5.5], [-2.085, 6.019, 5.5], [-4.17, 2.408, 5.5], [-2.136, 6.209, 7.919], [-8.204, 2.313, 7.995], [-5.968, -1.107, 8.062], [-4.25, 2.439, 8.104], [-10.306, 3.43, 8.657], [-6.317, 3.758, 8.896], [-10.294, -1.206, 8.733], [-7.977, -0.015, 9.103], [-2.69, 4.101, 9.166], [-3.841, 0.253, 9.471], [-0.749, 2.407, 10.77], [-0.52, 6.031, 10.878], [-7.088, 0.563, 11.425], [-6.961, 4.188, 11.433], [-2.012, 0.632, 11.749], [-2.027, 4.184, 11.773], [-3.667, 6.032, 11.911], [-3.558, 2.399, 12.045], [-5.772, 2.43, 12.724], [-5.86, -1.222, 12.746], [-8.64, 4.212, 12.933], [-8.67, 0.598, 12.952], [-10.294, -1.204, 12.912], [-10.259, 2.423, 13.087], [-3.836, 0.568, 13.874], [-3.812, 4.282, 13.907], [-1.3, 0.607, 14.19], [-1.288, 4.202, 14.211], [-6.179, 0.601, 14.524], [-6.178, 4.212, 14.54], [-8.005, -1.215, 14.706], [-7.97, 2.404, 14.709], [-2.997, 6.039, 15.372], [-3.04, 2.413, 15.363], [-0.469, 6.02, 15.897], [-0.49, 2.4, 15.868], [-9.136, -3.01, 16.052], [-9.142, 0.595, 16.05], [-6.275, -1.201, 16.593], [-6.265, 2.4, 16.608], [-4.646, 4.209, 16.554], [-4.626, 0.601, 16.536], [-8.506, -1.204, 17.518], [-8.496, 2.403, 17.526], [-1.083, 4.207, 17.683], [-1.089, 0.606, 17.675], [-2.689, 6.015, 17.746], [-2.691, 2.41, 17.742], [-6.501, 4.209, 18.629], [-6.492, 0.602, 18.612], [-4.026, 4.212, 18.949], [-4.027, 0.602, 18.92], [-8.894, 4.222, 19.32], [-8.872, 0.59, 19.323], [-0.296, 2.416, 19.381], [-0.294, 6.012, 19.365], [-5.751, -1.198, 20.052], [-5.754, 2.396, 20.08], [-3.226, 6.024, 20.578], [-3.223, 2.404, 20.576], [-1.49, 0.601, 20.634], [-1.438, 4.212, 20.78]]}}], "notes_on_the_results": {"notes": ["in cell 1 the two interfaces together are rich in the semiconductor's anions, as the search could choose among a face's endings and add atoms; a real contact with fewer to draw on could have another barrier", "at electron barriers under 0.18 eV the Fermi level is inside r²SCAN's own conduction band, whose electrons may hold the barrier up", "the search could add or remove atoms at the chemical potentials given, as if from a reservoir, and the interface energy includes what that gained; had the two crystals been their only source, with pure elements left over, the same cells would give 2.21 J/m², or less if those elements reacted in turn", "the calculated gap is 0.2 to 0.4 eV narrower than the measured one"]}, "run_times": ["structure search with the learned potential PET-MAD, 2 runs (137 to 149 atoms): 790 to 1,415 s each on 16 vCPUs (AMD EPYC).", "r²SCAN relaxation in our DFT code, 2 runs (137 to 149 atoms): 438 to 645 s each on 16 vCPUs (AMD EPYC, Intel Xeon).", "r²SCAN single point in our DFT code (149 atoms): 1,369 s on 16 vCPUs (AMD EPYC).", "r²SCAN single point in our DFT code (137 atoms): 275 s on 16 vCPUs (AMD EPYC)."]}